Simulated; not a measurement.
{"formula": "Cu2CdSiTe4", "space_group": "I-42m", "property": "point defect", "of": {"defect": "Cd on Cu's site"}, "method": {"name": "r²SCAN+rVV10 supercell at one k-point, searched from several starting structures in PBEsol, corrected for its size, and set against HSE06's band edges", "program": "VASP 6.6.1, with our DFT code for the band edges and the permittivity, and pydefect 0.10.1 for the correction", "known_error": "This sort of defect wasn't checked systematically, but donors' levels deeper than 0.1 eV were 0.4 eV from measured ones on average, and anion vacancies' 0.6 eV; formation energies were 0.5 eV off for Schottky and Frenkel pairs, nearly all in halides, and a like calculation of neutral oxygen vacancies was 0.8 eV off."}, "notes": ["Charges from +1 to −1 were calculated, in a supercell of 48 atoms whose images lie 11.3 Å apart. There, at one mean-value k-point, away from Γ, VASP relaxed six defect structures with PBEsol, and then, with r²SCAN+rVV10, the best at each charge that the defect held. A relaxation stops, often at its first step in the second functional, once it is predicted to gain under 4 meV more in the first or 8 meV in the second, and that gain is counted. One that runs out of steps may have up to 50 meV left. The size correction (after Kumagai and Oba) uses a static permittivity of 12.4 to 12.6 by axis.", "Only the nearest neighbours are listed, so longer bonds may be left out.", "The remaining notes are on the crystal's structure and ground state.", "r²SCAN+rVV10 puts Cu's and Ag's filled d levels too high, so such a compound's gap is typically 0.6 to 1.1 eV too narrow, and can close.", "With spin–orbit coupling a gap in r²SCAN+rVV10 is usually too narrow, so it needn't be nearer the real one than the gap without."], "caution": "Some of these results are doubtful; see the notes after them.", "structure": {"cell": {"a": 6.116, "c": 11.785}, "sites": [["Cu", "4d", 0, 0.5, 0.25], ["Cd", "2a", 0, 0, 0], ["Si", "2b", 0, 0, 0.5], ["Te", "8i", 0.2299, 0.2299, 0.3652]], "relaxed_in": "r²SCAN+rVV10", "starting_structure": "a calculated one from the Materials Project"}, "values": {"host_band_gap_eV": 1.29, "stable_charges": [1, 0], "transition_levels": [{"charges": "+1/0", "above_valence_band_eV": 1.27, "below_conduction_band_eV": 0.02, "kind": "shallow donor"}], "formation_energy_with_fermi_level_at_valence_band_top_eV": {"+1": 0.08, "0": 1.36}, "formation_energy_with_fermi_level_in_mid_gap_eV": 0.73, "growth_for_these_energies": {"favours_the_defect": "most", "chemical_potentials_from_elements_at_0_K_eV": {"Cd": -0.89, "Cu": -0.1}, "in_equilibrium_with": ["the phases into which the crystal would decompose, in its place", "solid CdTe from the Materials Project", "solid Cu₄Si from our own calculations", "solid Si₂Te₃ from our own calculations"]}}, "ground_state": {"method": "r²SCAN+rVV10", "program": "our DFT code", "energy_above_hull_meV_per_atom": 8, "magnetic_order": "none"}, "notes_on_the_results": {"notes": ["Aligned by the mean electrostatic potential, HSE06's valence-band top lies 0.43 eV below r²SCAN+rVV10's, and its conduction-band bottom 0.12 eV above r²SCAN+rVV10's, whose gap is 0.75 eV with the supercell's settings. These values leave out spin–orbit coupling, which narrows the ground state's gap by 0.17 eV. Unless it is said below, a deep level stays put while those edges move, so its depth changes by that edge's shift.", "The level (+1/0) is shallow: no deeper state of its electron was found by a search that began in PBEsol, and a hydrogen-like model with a calculated band mass of 0.23 free-electron masses binds it by roughly 0.02 eV.", "At a charge of +1, it has 4 Te at 2.79 Å, where Cu had 4 Te at 2.56 Å.", "These energies put the crystal 8 meV per atom above its competing phases of other formulas, which is within the functional's error, so it is taken as level with them, which narrows the chemical potentials' range or fixes them.", "At a charge of −1 the extra electrons spread widely from each of the search's usual starting structures that settled in PBEsol, whose conduction band lies too low. So two distorted starting structures were relaxed again at a k-point where that band lies 0.17 eV higher. None gave a settled structure with those electrons localised in the gap. A DX centre isn't ruled out.", "With the Fermi level at the valence-band top, the formation energy is 3.56 eV at a charge of −1. By these runs that charge is never stable, and in a larger cell the defect may not keep it."]}, "run_times": {"this_property": ["Our DFT code, r²SCAN single point, 2 runs (8 atoms): 11 s (75 k-points) and 17 s (200 k-points) on 4 vCPUs (Intel Xeon).", "Our DFT code, r²SCAN single point with band energies, 3 runs (8 atoms, 5×5×5 k-mesh): from 7 s (bands at 4 k-points) to 17 s (bands at 70 k-points) on 4 vCPUs (AMD EPYC), summing to 32 s.", "Our DFT code, HSE06 single point with band energies (8 atoms, 75 k-points, bands at 3 k-points): 75 s on 16 vCPUs (Intel Xeon).", "Our DFT code, r²SCAN DFPT Γ-point phonons, permittivity and Born charges with their ground state (8 atoms, 200 k-points, further k-points of its own for the field's response): 4.3 min on 4 vCPUs (Intel Xeon 6975P-C).", "pydefect, finite-size charge corrections, 7 runs: 2 to 3 s each on 4 vCPUs, summing to 15 s.", "Its runs, timed or not, include those on the perfect crystal, and any on an element, but not those behind its hull of competing phases."]}}